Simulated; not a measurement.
{"formula": "Ag2VO2(AsO4)", "space_group": "P-1", "property": "point defect", "of": {"defect": "Si on As's site"}, "method": {"name": "r²SCAN supercell at one k-point, searched from several starting structures in PBEsol, corrected for its size, and set against HSE06's band edges", "program": "VASP 6.6.1, with our DFT code for the band edges and the permittivity, and pydefect 0.10.1 for the correction", "known_error": "Twenty-four acceptors' levels were 0.26 eV from measured ones on average, and mostly too deep; formation energies were 0.5 eV off for Schottky and Frenkel pairs, nearly all in halides, and a like calculation of neutral oxygen vacancies was 0.8 eV off."}, "notes": ["Charges from +1 to −1 were calculated, in a supercell of 100 atoms whose images lie 9.8 Å apart. There, at one mean-value k-point, away from Γ, VASP relaxed eight defect structures with PBEsol, and then, with r²SCAN, the best at each charge that the defect held. A relaxation stops, often at its first step in the second functional, once it is predicted to gain under 4 meV more in the first or 8 meV in the second, and that gain is counted. One that runs out of steps may have up to 50 meV left. The size correction (after Kumagai and Oba) uses a static permittivity of 9 to 27 by axis.", "The remaining notes are on the crystal's structure and ground state.", "r²SCAN puts Cu's and Ag's filled d levels too high, so such a compound's gap is typically 0.8 to 1.5 eV too narrow, and can close."], "caution": "Some of these results are doubtful; see the notes after them.", "values": {"host_band_gap_eV": 2.91, "stable_charges": [0, -1], "transition_levels": [{"charges": "0/-1", "above_valence_band_eV": 0.93, "below_conduction_band_eV": 1.98}], "formation_energy_with_fermi_level_at_valence_band_top_eV": {"+1": 2.61, "0": 1.68, "-1": 2.61}, "formation_energy_with_fermi_level_in_mid_gap_eV": 1.15, "growth_for_these_energies": {"favours_the_defect": "most", "chemical_potentials_from_elements_at_0_K_eV": {"Si": -6.86, "As": -1.62}, "in_equilibrium_with": ["O₂ gas at 1000 K and 1 bar", "solid AgAsO₃ from the Materials Project", "solid Ag₃AsO₄ (structure by analogy)", "solid SiO₂ from the Materials Project"]}, "unpaired_electrons": {"0": 1, "-1": 0}}, "structure": {"cell": {"a": 6.424, "b": 6.376, "c": 7.098, "alpha": 92.69, "beta": 115.85, "gamma": 89.47}, "sites": [["Ag", "2i", 0.1098, 0.3851, 0.2106], ["Ag", "2i", 0.3136, 0.5956, 0.6514], ["V", "2i", 0.1196, 0.08, 0.7296], ["As", "2i", 0.3461, 0.8504, 0.1906], ["O", "2i", 0.0022, 0.7952, 0.4999], ["O", "2i", 0.1653, 0.9966, 0.2579], ["O", "2i", 0.2103, 0.2685, 0.9083], ["O", "2i", 0.2259, 0.8114, 0.926], ["O", "2i", 0.3963, 0.6191, 0.3075], ["O", "2i", 0.4075, 0.0053, 0.7201]], "relaxed_in": "r²SCAN", "starting_structure": "a calculated one from the Materials Project"}, "ground_state": {"method": "r²SCAN", "program": "our DFT code", "energy_above_hull_meV_per_atom": 1, "magnetic_order": "none"}, "notes_on_the_results": {"notes": ["Aligned by the mean electrostatic potential, HSE06's valence-band top lies 0.77 eV below r²SCAN's, and its conduction-band bottom 0.49 eV above r²SCAN's, whose gap is 1.65 eV with the supercell's settings. Unless it is said below, a deep level stays put while those edges move, so its depth changes by that edge's shift.", "At a charge of −1, it has 4 O at 1.62 to 1.64 Å, where As had 4 O at 1.69 Å. At a charge of 0, with one unpaired electron and 47% of the atoms' spin on four Ag and one O, it has 4 O at 1.64 Å, where As had 4 O at 1.69 Å.", "The following capture's numbers are only for information, and aren't settled, since its level may in truth be shallow. At a charge of 0 the defect can capture an electron from the conduction-band bottom, which frees 1.98 eV. The atoms then move, by 1.7 amu^½ Å in mass-weighted distance, and give 0.27 eV to phonons, so the emission peaks at 1.71 eV. Of that relaxation, 0.19 eV is the correction for the cell's size, mostly for the ions' polarisation beyond it. The motion and its forces are only those within the cell. They relax too little within the cell for the phonons' energy to be told from noise, but by a classical estimate the band is 0.28 eV wide at half its height at 300 K. As it came, that energy is 57 meV, for a Huang–Rhys factor of 4.7, which is only for information. The two states' parabolas cross 2.7 eV up, which is the classical barrier to capture without light. Any error in HSE06's gap passes into these energies.", "O₂ is taken as no richer than at 1000 K and 1 bar, and all else is at 0 K. With the Fermi level less than 0.30 eV below the conduction-band bottom its energy is below zero, so it would form until it had pushed the Fermi level back.", "At a charge of +1, where it isn't stable, the last carriers may be the band's own, which only so small a cell holds near the defect. The depth of the level (0/−1) is nearly all the valence-band top's move to HSE06's and the size correction, so it may in truth be shallow. Only the nearest neighbours are listed, so longer bonds may be left out. In such a compound of V, HSE06's gap may be too wide as well as too narrow, and the levels' depths err with it. The edges' error also passes into the formation energies of charged states, and of those with a shallow or localised carrier.", "The remaining notes are on the crystal's structure and ground state.", "The crystal's relaxation moved far from the starting structure."]}, "run_times": {"this_property": ["Our DFT code, r²SCAN single point (20 atoms, 36 k-points): 11 s on 4 vCPUs (AMD EPYC).", "Our DFT code, HSE06 single point with band energies (20 atoms, 36 k-points, bands at 8 k-points): 3.4 min on 16 vCPUs (AMD EPYC).", "Our DFT code, r²SCAN single point with band energies (20 atoms, 72 k-points, bands at 4 k-points): 10 s on 16 vCPUs (AMD EPYC).", "Our DFT code, r²SCAN DFPT Γ-point phonons, permittivity and Born charges with their ground state (20 atoms, 72 k-points, further k-points of its own for the field's response): 2.2 min on 16 vCPUs (AMD EPYC).", "Our DFT code, r²SCAN DFPT Γ-point phonons with their ground state (20 atoms, 240 k-points): 4.2 min on 16 vCPUs (AMD EPYC).", "pydefect, finite-size charge corrections, 17 runs: 2 to 4 s each on 4 vCPUs (AMD EPYC), summing to 48 s.", "Its runs, timed or not, include those on the perfect crystal, and any on an element, but not those behind its hull of competing phases."]}}